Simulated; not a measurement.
{"material": "amorphous Hf₂Y₂O₇ on Si", "family": "amorphous insulators on silicon, germanium and other cubic channels", "design": {"channel": "Si", "host": "Y", "guest": "Hf", "share": 0.5, "nitrogen": 0}, "what": "one periodic stack of amorphous Hf₂Y₂O₇ and Si(001), with two interfaces", "formula": "Hf20Y20O86Si88", "method": "A stack is periodic, with two abrupt interfaces on Si(001), and has no native oxide, interlayer, hydrogen or fixed charge. The insulator has just enough extra anions to take the electrons of the faces' cut bonds. The insulator was melted and quenched between the faces by the learned potential PET-MAD, with every mass set to 25 u, under restraints that keep the channel whole, its back bonds free of anions, the anions apart and the film unpolarised. Then r²SCAN relaxed it for up to about eight steps at one k-point, with the channel's inner planes held, and lined up the two sides by the potentials at their atoms. The insulator's edges are medians over 6 cells of the glass alone, which PET-MAD quenched and r²SCAN relaxed. They are from PBE0 with 1/ε∞ of exact exchange, in one snapshot of PET-MAD's zero-point and 300 K vibrations. The channel's edges are HSE06's at r²SCAN's lattice, with the valence edge raised as spin–orbit coupling raises r²SCAN's. The code is our DFT code, but for the channel's lattice and spin–orbit shift and the glass's ε∞, which are VASP's.", "check_against_measurements": {"summary": "This method failed its check, against internal photoemission from one group on 12 channels and photoemission from seven groups on silicon. Between channels, a change in the insulator's conduction edge over the channel's valence edge was 0.68 eV off (root mean square), where 0.5 was allowed and predicting no change gives 0.70. A change of insulator was 0.69 eV off for electrons, against 0.64, and 0.87 for holes, against 0.92. Without silica, both were about twice as far off as predicting no change. Against internal photoemission, the conduction edges of insulators other than silica lay 0.5 eV too low on silicon, on average, and 0.5 eV too high on germanium. Barriers for holes were 0.7 eV too high on average, and Al₂O₃'s and HfO₂'s on silicon 0.9 to 2.3 eV too high. Nine of the alloy channels weren't compared, SiGe among them. The channel's gap, which the barrier for electrons subtracts, is unchecked, as are the density, the permittivity and the bonds.", "properties": {}}, "caveats": ["The potential feels no long-range field, and it sets where the ions near the interface end up, and so the interface's dipole. Melting eight pairs again in r²SCAN moved their mean barriers by up to 0.7 eV, and the standard errors leave that out.", "A stack has a gap if r²SCAN gives it over 0.3 eV at its one k-point. The others are averaged in, and the mean is unsound if they are the majority.", "By our own rule, a cell is partly crystallised if its cations' strongest Bragg peak is over half a perfect crystal's. Glassy ones have 0.15 to 0.4 of it, and some lie between.", "The hybrid's gaps of these glasses can miss those of real films by about 2 eV either way. Silica's is 9.9 eV against a measured 8.9 (Afanas'ev and Stesmans, 2000)."], "against_photoemission": "This very pair wasn't compared. In the check's Al₂Hf₂O₇ on Si, the insulator's conduction edge over the channel's valence edge is 0.76 eV below one group's measured value, and the barrier for holes is 1.77 eV above one group's measured value. In the check's HfO₂ on Si, the insulator's conduction edge over the channel's valence edge is 0.65 eV below the median of 3 series of measurements (whose values span 0.1 eV), and the barrier for holes is 1.12 eV above the median of 6 series of measurements (whose values span 0.6 eV). In the check's Hf₀.₇Si₀.₃O₂ on Si, the insulator's conduction edge over the channel's valence edge is 0.37 eV below the median of 2 series of measurements (whose values span 0.5 eV), and the barrier for holes is 1.20 eV above the median of 2 series of measurements (whose values span 0.6 eV). In the check's Hf₀.₉Si₀.₁O₂ on Si, the insulator's conduction edge over the channel's valence edge is 0.25 eV below one group's measured value, and the barrier for holes is 0.63 eV above one group's measured value. In the check's Y₂O₃ on Si, the insulator's conduction edge over the channel's valence edge is 0.13 eV below the median of 2 series of measurements (whose values span 0.4 eV), and the barrier for holes is 0.14 eV below the median of 2 series of measurements (whose values span 0.8 eV). This design may miss by another amount.", "this_stack": {"electron_barrier_ev": 1.944, "hole_barrier_ev": 3.124, "r2scan_gap_at_one_k_point_ev": 1.204}, "mean_of_all_stacks": {"electron_barrier_ev": 1.878, "hole_barrier_ev": 3.19, "percent_with_a_gap": 100.0}, "partly_crystallised": false, "strongest_bragg_peak_of_the_cations": 0.348, "mean_atom_of_the_channel_faces": {"bonds_to_insulator_anions": 2.0, "bonds_to_insulator_cations": 0.0, "bonds_along_the_face": 0.0, "share_with_under_four_bonds": 0.0}, "largest_force_left_ev_angstrom": 0.068, "quench_ps": 13.8, "structure_from_learned_potential": {"lattice_angstrom": [[10.88, 0.0, 0.0], [0.0, 10.88, 0.0], [0.0, 0.0, 30.37]], "sites_fractional": [["Si", 0.9748, 0.9753, 0.445], ["Si", 0.2729, 0.2672, 0.4451], ["Si", 0.0195, 0.5013, 0.4516], ["Si", 0.2143, 0.7245, 0.4518], ["Si", 0.5199, 0.0175, 0.4425], ["Si", 0.7281, 0.2208, 0.4512], ["Si", 0.4672, 0.4866, 0.4545], ["Si", 0.7653, 0.7652, 0.4581], ["Si", 0.1263, 0.3728, 0.4026], ["Si", 0.3772, 0.1256, 0.4002], ["Si", 0.1192, 0.8673, 0.4032], ["Si", 0.3663, 0.6246, 0.4065], ["Si", 0.6221, 0.3789, 0.4104], ["Si", 0.868, 0.1212, 0.403], ["Si", 0.632, 0.8684, 0.4051], ["Si", 0.8712, 0.6188, 0.4101], ["Si", 0.9983, 0.2471, 0.3592], ["Si", 0.2468, 0.997, 0.3591], ["Si", 0.993, 0.7423, 0.3596], ["Si", 0.2492, 0.5007, 0.3582], ["Si", 0.5037, 0.2559, 0.3591], ["Si", 0.7476, 0.9956, 0.3577], ["Si", 0.4986, 0.7471, 0.361], ["Si", 0.7473, 0.4989, 0.3622], ["Si", 0.125, 0.125, 0.3135], ["Si", 0.375, 0.375, 0.3135], ["Si", 0.125, 0.625, 0.3135], ["Si", 0.375, 0.875, 0.3135], ["Si", 0.625, 0.125, 0.3135], ["Si", 0.875, 0.375, 0.3135], ["Si", 0.625, 0.625, 0.3135], ["Si", 0.875, 0.875, 0.3135], ["Si", 0.0, 0.0, 0.2687], ["Si", 0.25, 0.25, 0.2687], ["Si", 0.0, 0.5, 0.2687], ["Si", 0.25, 0.75, 0.2687], ["Si", 0.5, 0.0, 0.2687], ["Si", 0.75, 0.25, 0.2687], ["Si", 0.5, 0.5, 0.2687], ["Si", 0.75, 0.75, 0.2687], ["Si", 0.125, 0.375, 0.2239], ["Si", 0.375, 0.125, 0.2239], ["Si", 0.125, 0.875, 0.2239], ["Si", 0.375, 0.625, 0.2239], ["Si", 0.625, 0.375, 0.2239], ["Si", 0.875, 0.125, 0.2239], ["Si", 0.625, 0.875, 0.2239], ["Si", 0.875, 0.625, 0.2239], ["Si", 0.0, 0.25, 0.1791], ["Si", 0.25, 0.0, 0.1791], ["Si", 0.0, 0.75, 0.1791], ["Si", 0.25, 0.5, 0.1791], ["Si", 0.5, 0.25, 0.1791], ["Si", 0.75, 0.0, 0.1791], ["Si", 0.5, 0.75, 0.1791], ["Si", 0.75, 0.5, 0.1791], ["Si", 0.125, 0.125, 0.1343], ["Si", 0.375, 0.375, 0.1343], ["Si", 0.125, 0.625, 0.1343], ["Si", 0.375, 0.875, 0.1343], ["Si", 0.625, 0.125, 0.1343], ["Si", 0.875, 0.375, 0.1343], ["Si", 0.625, 0.625, 0.1343], ["Si", 0.875, 0.875, 0.1343], ["Si", 0.9977, 0.0011, 0.0886], ["Si", 0.2456, 0.2532, 0.0873], ["Si", 0.9954, 0.505, 0.0872], ["Si", 0.2499, 0.7483, 0.0886], ["Si", 0.496, 0.0023, 0.0918], ["Si", 0.7484, 0.2505, 0.0919], ["Si", 0.4965, 0.5023, 0.0878], ["Si", 0.7491, 0.7503, 0.0874], ["Si", 0.1112, 0.3721, 0.0411], ["Si", 0.3765, 0.1241, 0.0454], ["Si", 0.1223, 0.8726, 0.0443], ["Si", 0.3696, 0.624, 0.0401], ["Si", 0.6276, 0.3739, 0.0469], ["Si", 0.8647, 0.1253, 0.046], ["Si", 0.6102, 0.874, 0.0468], ["Si", 0.8751, 0.6345, 0.0384], ["Si", 0.9518, 0.2715, 0.9973], ["Si", 0.2586, 0.9875, 0.0023], ["Si", 0.0281, 0.7397, 0.9912], ["Si", 0.2181, 0.5153, 0.9974], ["Si", 0.5276, 0.2261, 0.0025], ["Si", 0.7209, 0.0103, 0.0041], ["Si", 0.4685, 0.7824, 0.9971], ["Si", 0.7561, 0.4876, 0.9998], ["O", 0.9671, 0.1971, 0.9525], ["O", 0.471, 0.5365, 0.594], ["Hf", 0.7348, 0.0555, 0.8239], ["O", 0.9022, 0.8331, 0.6017], ["Y", 0.9556, 0.0171, 0.9286], ["O", 0.4057, 0.3009, 0.6541], ["O", 0.3014, 0.8034, 0.7034], ["Hf", 0.6921, 0.2991, 0.5576], ["O", 0.1253, 0.6269, 0.9798], ["O", 0.6544, 0.3407, 0.6234], ["O", 0.9858, 0.7203, 0.6786], ["O", 0.1765, 0.8972, 0.5808], ["O", 0.6879, 0.9108, 0.7849], ["Y", 0.6957, 0.8093, 0.9064], ["O", 0.7466, 0.1434, 0.7566], ["Hf", 0.2238, 0.4739, 0.8841], ["O", 0.7104, 0.1206, 0.593], ["O", 0.6298, 0.4015, 0.7062], ["O", 0.369, 0.9199, 0.7918], ["Hf", 0.5253, 0.7956, 0.7869], ["O", 0.0377, 0.0324, 0.4889], ["Hf", 0.6935, 0.9823, 0.7184], ["O", 0.5241, 0.7552, 0.9478], ["O", 0.713, 0.3812, 0.7896], ["O", 0.6758, 0.5352, 0.9592], ["O", 0.874, 0.4067, 0.7218], ["O", 0.2529, 0.4382, 0.551], ["Y", 0.4501, 0.5044, 0.8189], ["O", 0.8827, 0.8656, 0.47], ["O", 0.7099, 0.4875, 0.5479], ["O", 0.9832, 0.4321, 0.4973], ["O", 0.4197, 0.1328, 0.7484], ["O", 0.8527, 0.5463, 0.6293], ["O", 0.3758, 0.3663, 0.4662], ["Hf", 0.0912, 0.7769, 0.63], ["O", 0.9727, 0.3734, 0.8171], ["O", 0.8842, 0.9501, 0.7313], ["O", 0.141, 0.3015, 0.8894], ["O", 0.7583, 0.6873, 0.7105], ["O", 0.4569, 0.5908, 0.685], ["Y", 0.3506, 0.9202, 0.5387], ["O", 0.204, 0.7992, 0.8622], ["Hf", 0.0166, 0.7444, 0.8737], ["Hf", 0.2084, 0.8116, 0.7954], ["O", 0.452, 0.9563, 0.4831], ["O", 0.3628, 0.0971, 0.5752], ["O", 0.4688, 0.288, 0.9589], ["Hf", 0.7246, 0.5279, 0.7434], ["O", 0.0602, 0.6733, 0.5711], ["Y", 0.5178, 0.1447, 0.6254], ["O", 0.1212, 0.6747, 0.7606], ["Hf", 0.3441, 0.9763, 0.7166], ["O", 0.6045, 0.624, 0.7831], ["Hf", 0.3187, 0.2753, 0.5456], ["Y", 0.796, 0.5084, 0.8484], ["O", 0.2391, 0.7769, 0.5015], ["Hf", 0.0339, 0.0472, 0.7136], ["Y", 0.4512, 0.7648, 0.6451], ["Y", 0.2739, 0.6121, 0.7124], ["O", 0.0651, 0.046, 0.8726], ["O", 0.0093, 0.8075, 0.942], ["Hf", 0.8507, 0.027, 0.6203], ["O", 0.7787, 0.9314, 0.9638], ["Hf", 0.0763, 0.5074, 0.7874], ["O", 0.787, 0.9697, 0.8787], ["Y", 0.3751, 0.8299, 0.898], ["O", 0.9638, 0.0529, 0.5699], ["Hf", 0.8716, 0.2785, 0.7701], ["Y", 0.0104, 0.8751, 0.5388], ["Y", 0.2005, 0.0747, 0.6201], ["Y", 0.9123, 0.5204, 0.5603], ["Y", 0.0097, 0.2174, 0.529], ["O", 0.5848, 0.1599, 0.8176], ["O", 0.1901, 0.0627, 0.964], ["O", 0.8624, 0.3883, 0.9845], ["O", 0.5405, 0.8236, 0.8547], ["O", 0.1516, 0.943, 0.7513], ["O", 0.3797, 0.3622, 0.8781], ["O", 0.0607, 0.9546, 0.6551], ["O", 0.4874, 0.5617, 0.5001], ["O", 0.6047, 0.1317, 0.6933], ["O", 0.7385, 0.913, 0.6591], ["Hf", 0.0681, 0.1991, 0.8412], ["O", 0.8355, 0.6897, 0.8795], ["O", 0.2344, 0.4742, 0.8173], ["O", 0.6246, 0.1178, 0.9865], ["O", 0.9067, 0.1488, 0.6668], ["O", 0.7862, 0.2461, 0.5001], ["O", 0.4388, 0.7649, 0.5686], ["O", 0.8874, 0.3271, 0.5797], ["O", 0.2144, 0.1156, 0.6944], ["O", 0.5295, 0.8829, 0.7236], ["O", 0.2266, 0.1924, 0.8087], ["O", 0.3616, 0.6047, 0.8886], ["Y", 0.4987, 0.4816, 0.926], ["O", 0.7106, 0.7223, 0.5055], ["Hf", 0.512, 0.4426, 0.6493], ["O", 0.372, 0.0411, 0.8918], ["Y", 0.9306, 0.7608, 0.7491], ["O", 0.0098, 0.8147, 0.815], ["O", 0.3981, 0.9802, 0.6518], ["O", 0.0599, 0.5718, 0.8639], ["O", 0.1583, 0.2255, 0.5773], ["O", 0.1159, 0.6135, 0.4643], ["Y", 0.2571, 0.2692, 0.7426], ["Hf", 0.5739, 0.2491, 0.7491], ["Hf", 0.5877, 0.6309, 0.5523], ["O", 0.8779, 0.5849, 0.7852], ["O", 0.2179, 0.2161, 0.492], ["O", 0.2475, 0.6741, 0.6343], ["O", 0.1595, 0.4448, 0.7332], ["O", 0.8774, 0.1683, 0.8286], ["O", 0.4363, 0.3658, 0.7662], ["O", 0.6085, 0.5027, 0.8678], ["Hf", 0.8037, 0.7193, 0.6465], ["O", 0.3541, 0.8787, 0.9803], ["O", 0.5112, 0.2755, 0.5546], ["Y", 0.836, 0.3482, 0.6528], ["O", 0.6199, 0.1193, 0.4602], ["Y", 0.2991, 0.2046, 0.925], ["Y", 0.2728, 0.6223, 0.5616], ["Y", 0.3963, 0.1006, 0.8247], ["O", 0.3634, 0.6842, 0.7852], ["O", 0.6453, 0.7053, 0.6128], ["O", 0.0329, 0.1961, 0.7545], ["O", 0.2686, 0.4491, 0.9529]]}, "structure_after_r2scan": {"lattice_angstrom": [[10.88, 0.0, 0.0], [0.0, 10.88, 0.0], [0.0, 0.0, 30.37]], "sites_fractional": [["Si", 0.9802, 0.9837, 0.4414], ["Si", 0.2821, 0.2711, 0.4456], ["Si", 0.0295, 0.5055, 0.4488], ["Si", 0.2196, 0.7314, 0.4489], ["Si", 0.5284, 0.0196, 0.4407], ["Si", 0.7313, 0.2251, 0.4499], ["Si", 0.4737, 0.4917, 0.4523], ["Si", 0.7754, 0.7703, 0.4561], ["Si", 0.1334, 0.3726, 0.402], ["Si", 0.3816, 0.1273, 0.4006], ["Si", 0.1227, 0.872, 0.4011], ["Si", 0.371, 0.6287, 0.4053], ["Si", 0.6265, 0.3821, 0.4096], ["Si", 0.8692, 0.1271, 0.4014], ["Si", 0.6385, 0.8701, 0.4041], ["Si", 0.8768, 0.6209, 0.4094], ["Si", 0.0018, 0.25, 0.3585], ["Si", 0.2508, 0.0009, 0.3583], ["Si", 0.9955, 0.7446, 0.3588], ["Si", 0.2526, 0.5031, 0.3576], ["Si", 0.5058, 0.2582, 0.3587], ["Si", 0.7505, 0.9981, 0.3567], ["Si", 0.5024, 0.7502, 0.3601], ["Si", 0.7506, 0.5015, 0.3613], ["Si", 0.125, 0.125, 0.3135], ["Si", 0.375, 0.375, 0.3135], ["Si", 0.125, 0.625, 0.3135], ["Si", 0.375, 0.875, 0.3135], ["Si", 0.625, 0.125, 0.3135], ["Si", 0.875, 0.375, 0.3135], ["Si", 0.625, 0.625, 0.3135], ["Si", 0.875, 0.875, 0.3135], ["Si", 0.0, 0.0, 0.2687], ["Si", 0.25, 0.25, 0.2687], ["Si", 0.0, 0.5, 0.2687], ["Si", 0.25, 0.75, 0.2687], ["Si", 0.5, 0.0, 0.2687], ["Si", 0.75, 0.25, 0.2687], ["Si", 0.5, 0.5, 0.2687], ["Si", 0.75, 0.75, 0.2687], ["Si", 0.125, 0.375, 0.2239], ["Si", 0.375, 0.125, 0.2239], ["Si", 0.125, 0.875, 0.2239], ["Si", 0.375, 0.625, 0.2239], ["Si", 0.625, 0.375, 0.2239], ["Si", 0.875, 0.125, 0.2239], ["Si", 0.625, 0.875, 0.2239], ["Si", 0.875, 0.625, 0.2239], ["Si", 0.0, 0.25, 0.1791], ["Si", 0.25, 0.0, 0.1791], ["Si", 0.0, 0.75, 0.1791], ["Si", 0.25, 0.5, 0.1791], ["Si", 0.5, 0.25, 0.1791], ["Si", 0.75, 0.0, 0.1791], ["Si", 0.5, 0.75, 0.1791], ["Si", 0.75, 0.5, 0.1791], ["Si", 0.125, 0.125, 0.1343], ["Si", 0.375, 0.375, 0.1343], ["Si", 0.125, 0.625, 0.1343], ["Si", 0.375, 0.875, 0.1343], ["Si", 0.625, 0.125, 0.1343], ["Si", 0.875, 0.375, 0.1343], ["Si", 0.625, 0.625, 0.1343], ["Si", 0.875, 0.875, 0.1343], ["Si", 0.9997, 0.9997, 0.0889], ["Si", 0.2469, 0.2523, 0.0878], ["Si", 0.9963, 0.5055, 0.0876], ["Si", 0.2533, 0.7455, 0.0884], ["Si", 0.4969, 0.0014, 0.0915], ["Si", 0.7497, 0.2495, 0.0922], ["Si", 0.4976, 0.5018, 0.0878], ["Si", 0.7505, 0.7498, 0.0876], ["Si", 0.1164, 0.3753, 0.0423], ["Si", 0.3757, 0.1233, 0.0452], ["Si", 0.1236, 0.8687, 0.0451], ["Si", 0.3761, 0.625, 0.0382], ["Si", 0.6276, 0.3721, 0.0475], ["Si", 0.8708, 0.1272, 0.0466], ["Si", 0.6163, 0.8761, 0.0467], ["Si", 0.8755, 0.633, 0.0383], ["Si", 0.9603, 0.2754, 0.9994], ["Si", 0.2607, 0.9808, 0.003], ["Si", 0.0319, 0.7354, 0.9919], ["Si", 0.2239, 0.5142, 0.9969], ["Si", 0.53, 0.2233, 0.0034], ["Si", 0.7278, 0.0144, 0.0049], ["Si", 0.478, 0.7856, 0.996], ["Si", 0.7574, 0.4838, 0.0005], ["O", 0.9933, 0.2057, 0.9546], ["O", 0.48, 0.5409, 0.5904], ["Hf", 0.755, 0.0534, 0.8234], ["O", 0.9135, 0.8396, 0.6001], ["Y", 0.9766, 0.0207, 0.934], ["O", 0.4116, 0.3007, 0.643], ["O", 0.3235, 0.8055, 0.7046], ["Hf", 0.7054, 0.3094, 0.5565], ["O", 0.1281, 0.623, 0.9793], ["O", 0.6706, 0.358, 0.6234], ["O", 0.0366, 0.7223, 0.6797], ["O", 0.1853, 0.9148, 0.5769], ["O", 0.7153, 0.9121, 0.783], ["Y", 0.7146, 0.8169, 0.9074], ["O", 0.7613, 0.15, 0.7544], ["Hf", 0.2373, 0.4713, 0.8822], ["O", 0.7274, 0.1358, 0.5927], ["O", 0.6158, 0.4173, 0.7085], ["O", 0.3838, 0.9389, 0.7924], ["Hf", 0.5391, 0.8146, 0.7893], ["O", 0.0465, 0.044, 0.4842], ["Hf", 0.7095, 0.9908, 0.717], ["O", 0.5368, 0.7714, 0.9465], ["O", 0.7293, 0.3889, 0.7868], ["O", 0.6781, 0.5313, 0.9594], ["O", 0.873, 0.4115, 0.717], ["O", 0.2597, 0.446, 0.5503], ["Y", 0.4655, 0.5231, 0.8175], ["O", 0.891, 0.8732, 0.4672], ["O", 0.7202, 0.4977, 0.5463], ["O", 0.9949, 0.4358, 0.4947], ["O", 0.4338, 0.1443, 0.7468], ["O", 0.8756, 0.5642, 0.6249], ["O", 0.3837, 0.3726, 0.4657], ["Hf", 0.0961, 0.7936, 0.6232], ["O", 0.9852, 0.379, 0.8149], ["O", 0.9018, 0.9549, 0.7267], ["O", 0.1455, 0.3059, 0.889], ["O", 0.7823, 0.6908, 0.7069], ["O", 0.4301, 0.584, 0.6796], ["Y", 0.362, 0.9285, 0.5364], ["O", 0.2209, 0.81, 0.8651], ["Hf", 0.0329, 0.7515, 0.8739], ["Hf", 0.2306, 0.8239, 0.7976], ["O", 0.4637, 0.952, 0.4806], ["O", 0.3835, 0.1028, 0.5731], ["O", 0.47, 0.2845, 0.9598], ["Hf", 0.7348, 0.5355, 0.7414], ["O", 0.0696, 0.688, 0.5643], ["Y", 0.537, 0.1462, 0.6241], ["O", 0.1443, 0.6824, 0.7631], ["Hf", 0.3603, 0.9826, 0.7187], ["O", 0.6199, 0.6377, 0.7816], ["Hf", 0.3334, 0.2853, 0.5469], ["Y", 0.8096, 0.5156, 0.8454], ["O", 0.2456, 0.7873, 0.4983], ["Hf", 0.0521, 0.0537, 0.7111], ["Y", 0.4523, 0.7672, 0.6443], ["Y", 0.236, 0.628, 0.6985], ["O", 0.0762, 0.0516, 0.8757], ["O", 0.0139, 0.8051, 0.943], ["Hf", 0.8681, 0.0367, 0.6187], ["O", 0.7913, 0.9399, 0.9644], ["Hf", 0.0937, 0.5161, 0.7881], ["O", 0.8077, 0.9747, 0.879], ["Y", 0.3926, 0.8653, 0.8973], ["O", 0.964, 0.0606, 0.5642], ["Hf", 0.8863, 0.2855, 0.7667], ["Y", 0.021, 0.8885, 0.5332], ["Y", 0.2277, 0.083, 0.6207], ["Y", 0.9213, 0.5352, 0.5545], ["Y", 0.026, 0.2268, 0.5278], ["O", 0.6082, 0.1589, 0.8178], ["O", 0.1894, 0.0454, 0.9625], ["O", 0.8637, 0.3845, 0.9851], ["O", 0.5632, 0.8447, 0.8561], ["O", 0.1643, 0.9455, 0.7491], ["O", 0.3847, 0.3379, 0.8778], ["O", 0.0688, 0.9698, 0.6501], ["O", 0.4956, 0.5697, 0.4975], ["O", 0.6191, 0.1408, 0.6919], ["O", 0.7501, 0.9238, 0.6564], ["Hf", 0.0767, 0.2003, 0.8417], ["O", 0.8513, 0.6938, 0.8777], ["O", 0.2511, 0.4698, 0.8157], ["O", 0.6294, 0.1187, 0.9864], ["O", 0.9235, 0.1614, 0.663], ["O", 0.7915, 0.2554, 0.4981], ["O", 0.4498, 0.771, 0.5655], ["O", 0.9043, 0.3412, 0.5757], ["O", 0.2317, 0.1205, 0.6942], ["O", 0.5457, 0.8966, 0.7255], ["O", 0.2272, 0.1909, 0.806], ["O", 0.3832, 0.5843, 0.886], ["Y", 0.5133, 0.4657, 0.9233], ["O", 0.7255, 0.7282, 0.5046], ["Hf", 0.5133, 0.4469, 0.6462], ["O", 0.38, 0.0639, 0.892], ["Y", 0.9532, 0.7694, 0.7485], ["O", 0.0269, 0.8224, 0.8153], ["O", 0.4121, 0.9842, 0.6516], ["O", 0.0819, 0.5801, 0.8623], ["O", 0.1737, 0.2289, 0.5777], ["O", 0.1249, 0.618, 0.4625], ["Y", 0.2665, 0.2768, 0.7432], ["Hf", 0.5891, 0.2557, 0.749], ["Hf", 0.5945, 0.6375, 0.5497], ["O", 0.8946, 0.5913, 0.782], ["O", 0.2323, 0.221, 0.4934], ["O", 0.2561, 0.6965, 0.6263], ["O", 0.1653, 0.4531, 0.7318], ["O", 0.8961, 0.1679, 0.8237], ["O", 0.4498, 0.3522, 0.778], ["O", 0.6236, 0.4942, 0.8652], ["Hf", 0.8086, 0.7283, 0.643], ["O", 0.3612, 0.8803, 0.9801], ["O", 0.5269, 0.2865, 0.5519], ["Y", 0.8587, 0.3581, 0.6478], ["O", 0.6247, 0.1229, 0.4599], ["Y", 0.2898, 0.2098, 0.9309], ["Y", 0.2808, 0.6324, 0.5557], ["Y", 0.4139, 0.1656, 0.831], ["O", 0.3839, 0.7059, 0.7961], ["O", 0.6505, 0.7068, 0.6138], ["O", 0.045, 0.209, 0.7471], ["O", 0.2716, 0.4452, 0.9521]]}, "definitions": "The barrier for holes is the channel's valence edge less the insulator's, and that for electrons is the insulator's conduction edge less the channel's. By our own rule, the glass's valence edge passes over one filled level for every 20 anions, which in oxides usually puts it 0.2 to 0.7 eV under the highest, and with nitrogen can put it further. Its conduction edge passes over up to as many empty levels that are spread over fewer than ten atoms.", "run_times": ["r²SCAN and HSE06 on the channel's crystal in our DFT code (8 atoms): 26 s on 16 vCPUs (Intel Xeon).", "melt, quench and vibrations of the glass with PET-MAD, 6 runs (99 atoms): 831 to 927 s each on 4 vCPUs (Intel Xeon).", "r²SCAN relaxation of the glass in our DFT code, 6 runs (99 atoms): 112 to 301 s each on 16 vCPUs (AMD EPYC, Intel Xeon).", "levels of the glass in our DFT code, once with HSE06 and twice with dielectric-dependent PBE0, 6 runs (99 atoms): 342 to 863 s each on 16 vCPUs (AMD EPYC, Intel Xeon).", "melt and quench of the insulator on the channel with PET-MAD, 10 runs (214 atoms): 691 to 1,792 s each on 16 vCPUs (AMD EPYC, Intel Xeon).", "r²SCAN relaxation of the stack in our DFT code, 10 runs (214 atoms): 121 to 321 s each on 16 vCPUs (AMD EPYC, Intel Xeon)."]}